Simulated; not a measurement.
{"formula": "Zr2TaAl", "space_group": "Pmmm", "property": "relaxed structure and formation energy", "method": {"name": "r²SCAN", "program": "dft", "known_error": "On alloys and other crystals with few anions or none in our tests, it missed measured formation enthalpies by 0.05 eV per atom and volumes by 1.5% on average. Its competing phases and elements may have used any of our builds. Put on one zero, their energies agreed within 0.13 meV per atom in nine of ten, but about one magnetic run in fifty ended in another state."}, "notes": ["A learned potential took the relaxation's first steps, and DFT finished it. No distortion of lower symmetry was looked for, except any that an order of spins or orbitals brings, so the crystal may be unstable against one.", "The values with spin–orbit coupling rest on a further run, with no atom moved. All the others leave it out.", "The hull is built from a list of measured and predicted phases of these elements, in the same method. Most of those were relaxed by a learned potential and then loosely by DFT, which in a few left the potential's cell as it was.", "In our tests the cohesive energies of 22 transition metals missed by 0.4 eV per atom on average, and a compound carries its elements' errors in proportion.", "The states at the Fermi level are averaged over about 0.1 eV.", "The formation energy is relative to ω-Zr (lower in r²SCAN than its usual form), bcc Ta and fcc Al.", "Our list of phases has no other structure of this formula, so none was compared."], "structure": {"cell": {"a": 3.19, "b": 3.774, "c": 6.633}, "sites": [["Zr", "2q", 0, 0, 0.2546], ["Ta", "1f", 0.5, 0.5, 0], ["Al", "1h", 0.5, 0.5, 0.5]], "relaxed_in": "r²SCAN", "before_relaxation": {"source": "a calculated one from the Alexandria database", "space_group": "Pmmm", "cell": {"a": 3.192, "b": 3.782, "c": 6.647}, "sites": [["Zr", "2q", 0, 0, 0.2553], ["Ta", "1f", 0.5, 0.5, 0], ["Al", "1h", 0.5, 0.5, 0.5]]}}, "values": {"formation_energy_eV_per_atom": -0.194, "energy_above_hull_meV_per_atom": 112, "cohesive_energy_eV_per_atom": 5.93, "band_gap_eV": 0.0, "states_at_fermi_level_per_eV_per_atom": 0.76, "unenhanced_sommerfeld_coefficient_mJ_per_K2_per_mol_of_atoms": 1.79, "density_g_per_cm3": 8.12, "volume_Å3_per_atom": 19.96, "magnetic_order": "none", "formation_energy_with_spin_orbit_eV_per_atom": -0.194, "band_gap_with_spin_orbit_eV": 0.0, "states_at_fermi_level_with_spin_orbit_per_eV_per_atom": 0.76, "dimensions_of_bonding": 3, "is_polar": false, "nearest_neighbours_Å": {"Zr–Al": 2.96, "Zr–Ta": 2.99}, "neighbours": {"Zr": "4 Al at 2.96 Å, 4 Ta at 2.99 Å and 6 Zr at 3.19 to 3.77 Å", "Ta": "8 Zr at 2.99 Å, 2 Ta at 3.19 Å and 2 Al at 3.32 Å", "Al": "8 Zr at 2.96 Å, 2 Al at 3.19 Å and 2 Ta at 3.32 Å"}, "lowest_mixture_of_other_formulas": [{"formula": "Zr3Al", "space_group": "Pm-3m", "share_of_atoms": 0.4, "formation_energy_eV_per_atom": -0.309, "structure_is_from": "the Materials Project"}, {"formula": "Zr4Al3", "space_group": "P6/mmm", "share_of_atoms": 0.35, "formation_energy_eV_per_atom": -0.512, "structure_is_from": "the Materials Project"}, {"formula": "Ta", "space_group": "P-42_1m", "share_of_atoms": 0.25, "formation_energy_eV_per_atom": -0.01, "lies_below_the_elements_reference": true, "structure_is_from": "the Materials Project"}], "energy_above_that_mixture_meV_per_atom": 112}, "notes_on_the_results": {"notes": ["No lower state came from starting with parallel or opposed spins."]}, "run_times": {"relaxation_and_ground_state": ["The learned potential PET-MAD, first guess at the structure, which DFT may not use (4 atoms): 9 s on 4 vCPUs (AMD EPYC).", "r²SCAN single point, 16 runs: from 5 s (4 atoms, 392 k-points, light settings) to 23 s (8 atoms, 192 k-points, spin-polarised, light settings) on 4 vCPUs (Intel Xeon), summing to 3.4 min.", "r²SCAN relaxation (4 atoms, 448 k-points, 9 steps): 26 s on 4 vCPUs (Intel Xeon).", "r²SCAN relaxation (4 atoms, 2,520 k-points, 6 steps): 11 s on 16 vCPUs (Intel Xeon).", "r²SCAN single point with band energies (4 atoms, 540 k-points, bands at 446 k-points): 20 s on 4 vCPUs (Intel Xeon).", "r²SCAN single point with density of states (4 atoms, 1,944 k-points): 25 s on 4 vCPUs (Intel Xeon).", "r²SCAN+SOC single point with density of states (4 atoms, 1,944 k-points): 26 s on 16 vCPUs (Intel Xeon).", "Together these used 29 vCPU-minutes."]}}